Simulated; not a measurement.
{"formula": "La2O2S", "space_group": "P-3m1", "property": "relaxed structure and formation energy", "method": {"name": "r²SCAN", "program": "dft", "known_error": "On oxides and halides in our tests, it missed measured formation enthalpies by 0.07 eV per atom and volumes by 1% on average. Its competing phases and elements may have used any of our builds. Put on one zero, their energies agreed within 0.13 meV per atom in nine of ten, but about one magnetic run in fifty ended in another state."}, "notes": ["A learned potential took the relaxation's first steps, and DFT finished it. No distortion of lower symmetry was looked for, except any that an order of spins or orbitals brings, so the crystal may be unstable against one.", "The hull is built from a list of measured and predicted phases of these elements, in the same method. Most of those were relaxed by a learned potential and then loosely by DFT, which in a few left the potential's cell as it was.", "The formation energy is relative to double hcp La, O₂ molecules and orthorhombic S₈.", "The gap in r²SCAN is typically 20 to 30% too narrow, by our tests."], "structure": {"cell": {"a": 4.059, "c": 6.963}, "sites": [["La", "2d", "1/3", "2/3", 0.2807], ["O", "2d", "1/3", "2/3", 0.6277], ["S", "1a", 0, 0, 0]], "relaxed_in": "r²SCAN", "before_relaxation": {"source": "a measured one from the Crystallography Open Database", "space_group": "P-3m1", "cell": {"a": 4.049, "c": 6.939}, "sites": [["La", "2d", "1/3", "2/3", 0.2793], ["O", "2d", "1/3", "2/3", 0.6287], ["S", "1a", 0, 0, 0]]}}, "values": {"formation_energy_eV_per_atom": -3.46, "energy_above_hull_meV_per_atom": 0, "cohesive_energy_eV_per_atom": 6.76, "band_gap_eV": 3.38, "gap_is_direct": false, "least_direct_gap_eV": 3.57, "density_g_per_cm3": 5.72, "volume_Å3_per_atom": 19.87, "magnetic_order": "none", "dimensions_of_bonding": 3, "is_polar": false, "nearest_neighbours_Å": {"La–O": 2.42, "La–S": 3.05}, "neighbours": {"La": "4 O (1 at 2.42 and 3 at 2.43 Å) and 3 S at 3.05 Å", "O": "4 La (1 at 2.42 and 3 at 2.43 Å)", "S": "6 La at 3.05 Å"}, "shortest_distances_of_other_pairs_Å": {"La–La": 3.85}, "lowest_mixture_of_other_formulas": [{"formula": "La2O3", "space_group": "P-3m1", "share_of_atoms": 0.5, "formation_energy_eV_per_atom": -3.683, "structure_is_from": "the Materials Project"}, {"formula": "La2OS2", "space_group": "P2_1/c", "share_of_atoms": 0.5, "formation_energy_eV_per_atom": -2.997, "structure_is_from": "the Materials Project"}], "energy_above_that_mixture_meV_per_atom": -120}, "measured": ["Measured at an unlisted temperature: a = 4.049 Å and c = 6.939 Å (Morosin, Acta Crystallographica B 29, 2647, 1973; COD 2106402). The relaxed volume is 0.8% larger. In the measured cell, the relaxed fractional coordinates put every atom within 0.01 Å of its measured place.", "Measured: density 5730 kg/m³, or 5.73 g/cm³.", "Measured: density 5730 kg/m³.", "Measured: formation enthalpy -1724 kJ/mol (powder, average of compiled experimental values).", "Measured: formation enthalpy -3.573 eV/atom (powder, average of compiled experimental values).", "Measured: volume 19.70 Å³/atom (diffraction)."], "notes_on_the_results": {"notes": ["Through its 4 O and 3 S, La shares edges with 12 La, and corners with 3 La.", "Learned potentials relaxed some other structures of this formula and put them higher, and DFT didn't calculate them. The nearest is in space group I4/mmm, and is estimated to lie about 75 meV per atom higher.", "The relaxed crystal is itself among the listed phases, one from the Materials Project, and the Materials Project or the COD lists a sample in its space group.", "No moments survive from a start with parallel spins.", "The band gap is indirect, from A to K. The least direct gap lies at Γ."]}, "run_times": {"relaxation_and_ground_state": ["r²SCAN single point, 2 runs (5 atoms): 4 s (144 k-points, spin-polarised) and 4 s (450 k-points) on 4 vCPUs (AMD EPYC).", "r²SCAN relaxation (5 atoms, 144 k-points, 6 steps): 5 s on 4 vCPUs (AMD EPYC).", "r²SCAN single point with band energies, 3 runs (5 atoms, 144 k-points): from 3 s (bands at 12 k-points) to 4 s (bands at 83 k-points) on 4 vCPUs (AMD EPYC), summing to 10 s.", "Together these used 92 vCPU-seconds."]}}